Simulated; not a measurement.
{"formula": "Rb2Ag2VTe4", "space_group": "C222", "property": "electric field gradients and quadrupole couplings", "method": {"name": "r²SCAN+rVV10", "program": "dft", "known_error": "In our tests on 74 crystals, none a known magnet or with a U, 83 quadrupole couplings lay typically 10% from the measured ones, but small ones can be far off, and in four salts with nearly degenerate d orbitals Fe's Mössbauer splittings were mostly 1.6 to 3 times too large."}, "notes": ["The gradients are for atoms at rest. Vzz is the tensor's principal value of largest size. A coupling is the size of eQVzz/h, for the isotope's tabulated quadrupole moment Q (Stone, IAEA, INDC(NDS)-0833, 2021). A site's number counts its element's sites in the structure's order.", "Spin–orbit coupling is left out, which can move the gradients at and beside Te. In our tests it moved some heavy elements' by next to nothing, and Bi's in Bi₂Se₃ by over half.", "The gradients are those of the magnetic state, whose order, uneven filling of the orbitals or slight distortion can give a site a gradient or an asymmetry that the structure's symmetry forbids. Where it makes a site's atoms differ, the largest is given. An NQR line leaves out the hyperfine field of that order, which would split it.", "The remaining notes are on the crystal's structure and ground state.", "r²SCAN+rVV10 can give a metal moments that are too large, or that the real one lacks, and can choose the wrong order."], "caution": "Some of these results are doubtful; see the notes after them.", "structure": {"cell": {"a": 6.487, "b": 14.288, "c": 6.437}, "sites": [["Rb", "4k", 0.25, 0.25, 0.2639], ["Ag", "2a", 0, 0, 0], ["Ag", "2c", 0.5, 0, 0.5], ["V", "2b", 0, 0.5, 0], ["Te", "8l", 0.2296, 0.3911, 0.7718]], "relaxed_in": "r²SCAN+rVV10", "starting_structure": "a calculated one, made by putting other elements into a structure from the Materials Project or the Crystallography Open Database and relaxing it with the learned potential PET-OMat"}, "values": {"sites": {"Rb": {"Vzz_1e21_V_per_m2": -1.67, "asymmetry": 0.91, "isotope": "87Rb", "quadrupole_coupling_size_MHz": 5.39, "highest_NQR_line_MHz": 3.04}, "Ag1": {"Vzz_1e21_V_per_m2": -3.39, "asymmetry": 0.21}, "Ag2": {"Vzz_1e21_V_per_m2": -3.52, "asymmetry": 0.28}, "V": {"Vzz_1e21_V_per_m2": 3.53, "asymmetry": 0.17, "Vzz_axis": "along b", "isotope": "51V", "quadrupole_coupling_size_MHz": 4.44, "highest_NQR_line_MHz": 0.949}, "Te": {"Vzz_1e21_V_per_m2": 7.56, "asymmetry": 0.75}}}, "ground_state": {"method": "r²SCAN+rVV10", "program": "dft", "energy_above_hull_meV_per_atom": 36, "magnetic_order": "ferromagnetic", "kind_of_order_is_decided_in_this_method": false}, "notes_on_the_results": {"notes": ["By Löwdin's projections, V's d orbitals hold 3.83 electrons, and dxy + dx²−y² − (dxz + dyz)/2 − dz² is +0.26, with z along the axis of Vzz. These counts move charge from anions to cations, so they compare only between sites with like neighbours, and to about 0.03 electron. A positive imbalance makes Vzz more positive, but uneven p orbitals, which aren't counted, often outweigh it.", "At Rb, Ag1, Ag2 and Te, a coarser mesh of k-points may change the gradient by up to a quarter, or by 0.04 × 10²¹ V/m² where it is small.", "Where the asymmetry is near 1, Vzz's sign and axis say little.", "The remaining notes are on the crystal's structure and ground state.", "The magnetic order is undecided, since the lowest states are too close to rank with confidence."]}, "run_times": {"this_property": ["r²SCAN+rVV10 single point with electric field gradients, 2 runs (9 atoms, spin-polarised): 3.1 min (600 k-points) and 5.1 min (1,440 k-points) on 16 vCPUs (Intel Xeon).", "r²SCAN+rVV10 single point (9 atoms, 288 k-points, spin-polarised): 79 s on 16 vCPUs (AMD EPYC).", "Together these used 2.5 vCPU-hours."]}}